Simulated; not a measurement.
{"material": "amorphous SiO₂/largely crystalline HfO₂ with an oxide layer of 75% Pr and 25% Sc", "family": "dipole layers between amorphous silica and largely crystalline hafnia", "design": {"dopant": "Pr", "codopant": "Sc", "share": 25}, "added_cations_1e14_per_cm2": {"Pr": 5.44, "Sc": 1.81}, "method": "Learned potentials made this structure. NEP89 quenched the two films, and PET-MAD relaxed them, and then, with every mass set to 25 u, melted the middle of the stack at 5000 K, held it at 3200 K for 4.5 ps, cooled it to 1400 K in 9 ps and then to 100 K, and relaxed it. r²SCAN in our DFT code at 500 eV (PAW, Γ point, dipole correction) then relaxed it for up to 12 steps, towards 0.12 eV/Å. Atoms tagged 0 stayed where the potentials put them, and those tagged 2 moved as one body. The undoped stacks' and crystalline oxides' values were calculated beforehand in our DFT code, with the same PAW files. A threshold shift is the vacuum step of a blank, which is the same stack with a layer of HfO₂, less this stack's. The learned potential is poor for open 4f shells, so it melted La in place of Pr, and only the DFT relaxation tells the two apart. There Pr is trivalent, with its 4f electrons held in the core, so their levels are left out of the gap.", "check_against_measurements": "This method missed its check: for six elements, differences between mean shifts were 0.32 V off, where 0.25 was allowed and predicting no change gives 0.44. That supports a large change's direction, and not its size. The other quantities are unchecked. No measured shift was compared for Pr. Measured with Sc alone, in other stacks: −0.05 V for a whole film of its oxide, with fixed charge taken out (Adachi et al., ECS Transactions 11(4), 157, 2007).", "limits": "There is no silicon channel, gate metal or fixed charge, and the layer was put at the interface by hand. The potentials have no explicit long-range electrostatics. PET-MAD's energies favour large dipoles more than r²SCAN's do, so it probably exaggerates differences between layers. The slab's free faces can set its gap. The melt's height is fixed by an assumed volume for each oxide, which the added thickness mostly repeats.", "note": "This is one small glass. Its step scatters from glass to glass by 0.6 to 1.2 V, depending on the layer, so only the mean of many is a prediction. A state's shares are as our DFT code divides it among the atoms, and another division would give other shares.", "caution": "Some of these results are doubtful; see the notes after them.", "zero_of_the_shifts": "The blank only adds HfO₂ to HfO₂, which should shift nothing, yet its vacuum step lies 0.26 ± 0.05 V from that of the stack with no layer, for an unknown cause. So the zero of these shifts is unsure by about that much, and those from the blank were mostly more negative than the measured ones.", "threshold_shift_of_all_cells_V": {"mean": -0.651, "standard_error": 0.072, "cells": 128, "mean_from_the_stack_with_no_layer": -0.387}, "r2SCAN": {"vacuum_step_hafnia_less_silica_eV": -0.959, "slab_gap_eV": 4.062, "highest_filled_state_shares": {"Si": 0.0, "O": 0.96, "Hf": 0.04, "Pr": 0.0, "Sc": 0.0}, "lowest_empty_state_shares": {"Si": 0.0, "O": 0.42, "Hf": 0.19, "Pr": 0.3, "Sc": 0.08}, "threshold_shift_V": -0.434, "largest_force_left_eV_per_angstrom": 0.098, "dopants": {"Pr": {"effective_coordination_number": 5.65, "oxygen_bond_angstrom": 2.442, "share_of_its_oxygens_on_Si": 0.14, "share_of_its_oxygens_on_Hf": 0.79}, "Sc": {"effective_coordination_number": 4.71, "oxygen_bond_angstrom": 2.058, "share_of_its_oxygens_on_Si": 0.1, "share_of_its_oxygens_on_Hf": 0.7}}, "Si_O_Si_bridges": 44, "oxygens_on_one_Si": 8, "O_O_bonds": 0}, "structure_from_the_learned_potentials": {"cell_angstrom": [10.5, 10.5, 29.0], "elements": "Si O O O O O O O O O Si Si O Si O O O O O Si O O Si Si Si O O Si O O O O O Si Si Si Si O O O Si O Si O O Si O Si O O O O O O O Si Si O O Si O Si Si O O Si O O O O O Si Hf Hf O Hf Hf O O O Hf O Hf O O O O O O O O O O O Hf Hf O O O O O O O O O O O Hf O O O Hf O Hf Hf O Hf O O Hf O Hf Hf O O Hf O O Hf O O Hf Hf O Hf O O O Hf O Hf O O Hf O Pr Pr O Pr O O O Sc Sc O Pr O Pr O O O Pr O O", "tags": "01001000000011111010000110011010001111010101011010101011001001100001111011121212221222222221112211222112122112121211121212221112211121211112122111111111111111111111", "positions_angstrom": [[1.001, 0.464, 6.1], [0.904, 9.139, 9.686], [0.733, 9.462, 5.473], [10.414, 1.648, 5.759], [2.892, 7.47, 10.408], [9.079, 9.995, 8.437], [3.467, 5.588, 7.312], [7.79, 6.24, 5.112], [2.524, 7.428, 5.487], [0.857, 7.606, 7.425], [3.625, 1.691, 6.564], [9.263, 5.832, 5.695], [1.515, 4.564, 11.576], [4.404, 8.008, 10.328], [8.47, 8.422, 15.476], [7.112, 4.701, 12.121], [7.566, 8.509, 12.926], [1.061, 4.887, 7.662], [3.798, 8.929, 15.088], [0.24, 6.236, 8.055], [2.949, 3.075, 7.05], [9.174, 3.035, 7.792], [0.988, 7.881, 5.823], [8.113, 5.382, 11.076], [2.966, 4.065, 11.097], [4.939, 6.402, 5.164], [7.831, 2.153, 5.734], [9.076, 1.706, 10.995], [0.433, 6.547, 9.633], [4.55, 7.909, 7.244], [3.192, 2.579, 11.732], [6.599, 3.22, 7.792], [0.977, 0.293, 7.706], [2.572, 4.368, 7.925], [7.148, 1.518, 13.339], [0.076, 10.324, 8.993], [0.108, 4.22, 12.254], [7.372, 9.301, 10.35], [10.41, 6.859, 5.102], [3.08, 4.094, 15.711], [3.802, 6.824, 6.279], [7.972, 2.271, 9.957], [9.294, 2.764, 6.168], [8.07, 4.772, 9.58], [5.089, 1.95, 5.896], [6.97, 8.219, 11.471], [2.948, 4.098, 9.474], [7.906, 3.385, 8.769], [4.9, 1.335, 10.298], [3.947, 0.714, 7.797], [6.491, 0.437, 14.344], [9.305, 6.053, 7.319], [10.215, 0.847, 10.221], [6.349, 5.993, 7.274], [9.574, 5.414, 11.81], [4.412, 1.511, 11.83], [7.565, 9.588, 8.768], [6.233, 4.165, 5.337], [0.801, 7.814, 11.948], [6.339, 5.727, 5.667], [6.504, 0.295, 8.542], [4.94, 0.345, 9.021], [1.258, 7.745, 10.434], [2.498, 0.951, 5.652], [7.126, 8.416, 7.749], [6.422, 2.822, 6.205], [9.533, 4.225, 5.442], [9.939, 2.872, 11.689], [5.425, 7.051, 9.483], [4.16, 4.904, 11.773], [4.404, 9.44, 9.605], [5.906, 7.376, 7.979], [1.772, 3.141, 19.757], [9.267, 8.15, 19.78], [7.037, 9.349, 20.169], [8.817, 7.062, 23.469], [5.17, 3.104, 19.618], [1.814, 8.316, 21.885], [5.146, 6.937, 19.488], [1.817, 0.341, 22.079], [3.566, 9.728, 22.368], [5.316, 8.316, 21.887], [5.501, 4.54, 13.175], [0.069, 5.912, 23.892], [3.566, 3.105, 23.84], [8.816, 5.589, 22.083], [0.066, 8.352, 23.841], [5.315, 3.065, 21.883], [7.062, 3.104, 23.839], [7.066, 8.354, 23.844], [3.568, 0.665, 23.893], [3.507, 4.285, 20.266], [8.016, 2.587, 14.227], [1.179, 9.823, 17.43], [3.566, 4.477, 22.368], [0.066, 9.726, 22.371], [0.115, 9.588, 20.279], [5.597, 3.646, 15.003], [0.067, 3.103, 23.838], [7.065, 0.664, 23.898], [1.817, 3.066, 21.883], [8.88, 4.527, 17.042], [5.509, 4.2, 17.833], [3.567, 5.914, 23.896], [3.043, 8.486, 18.701], [8.815, 8.316, 21.887], [5.318, 0.34, 22.079], [2.172, 2.73, 16.682], [7.775, 6.932, 10.929], [5.315, 5.591, 22.08], [5.134, 6.143, 14.319], [7.066, 9.727, 22.373], [3.168, 1.256, 15.664], [1.818, 7.061, 23.467], [7.342, 0.045, 18.46], [1.481, 4.263, 18.069], [4.694, 5.231, 16.135], [8.815, 0.34, 22.084], [3.474, 6.306, 17.239], [5.317, 1.812, 23.467], [0.023, 6.687, 16.789], [8.816, 1.812, 23.468], [5.316, 7.062, 23.469], [7.065, 5.915, 23.893], [8.704, 5.705, 14.686], [5.004, 8.922, 19.554], [6.46, 6.474, 16.731], [0.067, 0.664, 23.894], [1.817, 1.813, 23.466], [0.201, 4.31, 20.229], [1.136, 1.47, 19.032], [1.766, 10.102, 19.297], [7.065, 4.477, 22.368], [3.517, 2.466, 18.366], [0.067, 4.477, 22.368], [3.627, 10.204, 20.292], [7.805, 1.03, 16.819], [0.908, 9.392, 14.618], [6.51, 5.78, 18.714], [1.819, 5.591, 22.076], [9.338, 3.732, 15.211], [3.562, 8.355, 23.838], [8.815, 3.066, 21.884], [8.56, 6.65, 16.414], [8.95, 9.328, 18.199], [9.735, 7.625, 13.452], [2.634, 6.413, 19.541], [3.875, 0.268, 12.662], [2.06, 7.931, 16.401], [6.222, 1.563, 19.106], [8.359, 6.573, 18.721], [0.341, 6.983, 19.476], [10.221, 5.246, 18.452], [2.757, 10.347, 14.277], [0.238, 2.406, 15.999], [9.861, 10.474, 16.161], [5.332, 8.107, 11.703], [5.551, 1.762, 16.259], [5.759, 2.244, 12.608], [6.713, 4.401, 20.139], [5.738, 9.608, 17.791], [6.018, 8.496, 14.752], [8.186, 0.984, 12.178], [0.23, 4.19, 13.842]]}, "structure_after_r2SCAN": {"cell_angstrom": [10.5, 10.5, 29.0], "elements": "Si O O O O O O O O O Si Si O Si O O O O O Si O O Si Si Si O O Si O O O O O Si Si Si Si O O O Si O Si O O Si O Si O O O O O O O Si Si O O Si O Si Si O O Si O O O O O Si Hf Hf O Hf Hf O O O Hf O Hf O O O O O O O O O O O Hf Hf O O O O O O O O O O O Hf O O O Hf O Hf Hf O Hf O O Hf O Hf Hf O O Hf O O Hf O O Hf Hf O Hf O O O Hf O Hf O O Hf O Pr Pr O Pr O O O Sc Sc O Pr O Pr O O O Pr O O", "tags": "01001000000011111010000110011010001111010101011010101011001001100001111011121212221222222221112211222112122112121211121212221112211121211112122111111111111111111111", "positions_angstrom": [[1.001, 0.464, 6.1], [0.903, 9.147, 9.686], [0.733, 9.462, 5.473], [10.414, 1.648, 5.759], [2.88, 7.473, 10.381], [9.079, 9.995, 8.437], [3.467, 5.588, 7.312], [7.79, 6.24, 5.112], [2.524, 7.428, 5.487], [0.857, 7.606, 7.425], [3.625, 1.691, 6.564], [9.263, 5.832, 5.695], [1.478, 4.57, 11.563], [4.39, 8.007, 10.315], [8.39, 8.504, 15.436], [7.087, 4.709, 12.065], [7.536, 8.515, 12.908], [1.061, 4.887, 7.662], [3.694, 8.978, 14.994], [0.24, 6.236, 8.055], [2.949, 3.075, 7.05], [9.174, 3.035, 7.792], [0.988, 7.881, 5.823], [8.104, 5.403, 11.052], [2.931, 4.082, 11.09], [4.939, 6.402, 5.164], [7.831, 2.153, 5.734], [9.048, 1.712, 11.0], [0.418, 6.556, 9.628], [4.55, 7.909, 7.244], [3.16, 2.597, 11.716], [6.599, 3.22, 7.792], [0.977, 0.293, 7.706], [2.572, 4.368, 7.925], [7.081, 1.543, 13.323], [0.071, 10.329, 9.0], [0.071, 4.243, 12.249], [7.37, 9.32, 10.351], [10.41, 6.859, 5.102], [3.011, 4.09, 15.66], [3.802, 6.824, 6.279], [7.954, 2.271, 9.95], [9.294, 2.764, 6.168], [8.088, 4.778, 9.56], [5.089, 1.95, 5.896], [6.952, 8.226, 11.452], [2.934, 4.099, 9.47], [7.906, 3.385, 8.769], [4.873, 1.361, 10.265], [3.947, 0.714, 7.797], [6.413, 0.468, 14.326], [9.305, 6.053, 7.319], [10.194, 0.843, 10.236], [6.349, 5.993, 7.274], [9.552, 5.447, 11.801], [4.383, 1.532, 11.794], [7.565, 9.588, 8.768], [6.233, 4.165, 5.337], [0.809, 7.816, 11.946], [6.339, 5.727, 5.667], [6.504, 0.295, 8.542], [4.94, 0.346, 9.016], [1.248, 7.747, 10.435], [2.498, 0.951, 5.652], [7.126, 8.416, 7.749], [6.422, 2.822, 6.205], [9.533, 4.225, 5.442], [9.908, 2.891, 11.678], [5.412, 7.045, 9.475], [4.115, 4.936, 11.757], [4.41, 9.438, 9.593], [5.906, 7.376, 7.979], [1.671, 3.23, 19.675], [9.177, 8.245, 19.69], [6.922, 9.441, 20.07], [8.713, 7.159, 23.368], [5.084, 3.209, 19.531], [1.709, 8.413, 21.784], [5.03, 7.007, 19.38], [1.712, 0.438, 21.979], [3.462, 9.825, 22.268], [5.212, 8.413, 21.786], [5.48, 4.577, 13.131], [-0.035, 6.009, 23.792], [3.462, 3.202, 23.739], [8.712, 5.686, 21.982], [-0.038, 8.449, 23.741], [5.21, 3.162, 21.782], [6.958, 3.201, 23.738], [6.961, 8.451, 23.743], [3.463, 0.762, 23.792], [3.403, 4.363, 20.158], [7.942, 2.646, 14.171], [1.06, 9.912, 17.361], [3.462, 4.574, 22.268], [-0.038, 9.824, 22.27], [0.002, 9.697, 20.179], [5.508, 3.683, 14.944], [-0.038, 3.201, 23.737], [6.961, 0.762, 23.797], [1.712, 3.164, 21.783], [8.79, 4.599, 16.983], [5.422, 4.295, 17.74], [3.463, 6.011, 23.795], [2.943, 8.574, 18.578], [8.711, 8.413, 21.786], [5.214, 0.438, 21.978], [2.069, 2.748, 16.619], [7.754, 6.95, 10.889], [5.211, 5.688, 21.979], [5.098, 6.194, 14.242], [6.961, 9.824, 22.272], [3.06, 1.276, 15.597], [1.713, 7.158, 23.366], [7.255, 0.146, 18.377], [1.393, 4.353, 17.993], [4.598, 5.285, 16.039], [8.711, 0.437, 21.983], [3.356, 6.359, 17.114], [5.212, 1.909, 23.366], [-0.043, 6.771, 16.704], [8.712, 1.909, 23.368], [5.211, 7.159, 23.368], [6.96, 6.012, 23.792], [8.66, 5.77, 14.628], [4.898, 8.992, 19.436], [6.371, 6.577, 16.632], [-0.038, 0.762, 23.793], [1.713, 1.911, 23.366], [0.091, 4.374, 20.138], [1.111, 1.553, 18.91], [1.671, 10.169, 19.216], [6.96, 4.575, 22.267], [3.462, 2.539, 18.258], [-0.037, 4.574, 22.267], [3.537, 10.276, 20.192], [7.708, 1.134, 16.752], [0.784, 9.416, 14.543], [6.415, 5.876, 18.61], [1.715, 5.689, 21.976], [9.25, 3.773, 15.174], [3.458, 8.452, 23.738], [8.711, 3.163, 21.784], [8.487, 6.729, 16.347], [8.855, 9.425, 18.111], [9.688, 7.678, 13.447], [2.533, 6.446, 19.354], [3.844, 0.278, 12.606], [1.973, 8.056, 16.336], [6.088, 1.663, 18.962], [8.264, 6.67, 18.627], [0.244, 7.06, 19.396], [10.118, 5.326, 18.384], [2.659, 10.38, 14.18], [0.121, 2.416, 15.952], [9.744, 10.518, 16.088], [5.316, 8.114, 11.689], [5.395, 1.814, 16.264], [5.72, 2.264, 12.562], [6.621, 4.504, 20.041], [5.654, 9.707, 17.676], [5.95, 8.528, 14.71], [8.144, 0.998, 12.181], [0.184, 4.211, 13.838]]}, "notes_on_the_results": {"known_limit": "Where our DFT code holds a lanthanide's 4f shell in the core, it uses pslibrary's PAW files with an added f projector. That projector was set by agreement with VASP, so a repeat in VASP isn't wholly independent. "}, "run_times": ["melt and quench of 2 cells with the learned potential PET-MAD, 64 runs (164 atoms): 2,229 to 6,141 s each on 4 vCPUs (AMD EPYC, Intel Xeon).", "r²SCAN relaxation in our DFT code, 128 runs (164 atoms): 141 to 1,591 s each on 16 vCPUs (AMD EPYC, Intel Xeon).", "HSE06 single point in our DFT code, 4 runs (164 atoms): 401 to 1,098 s each on 16 vCPUs (AMD EPYC, Intel Xeon)."]}